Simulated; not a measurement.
{"formula": "Pd2CrO6", "space_group": "P-1", "property": "relaxed structure and formation energy", "method": {"name": "r²SCAN+rVV10", "program": "dft", "known_error": "On layered crystals in our tests, it missed measured formation enthalpies by 0.08 eV per atom and volumes by 1.9% on average. Its competing phases and elements may have used any of our builds. Put on one zero, their energies agreed within 0.13 meV per atom in nine of ten, but about one magnetic run in fifty ended in another state."}, "notes": ["A learned potential took the relaxation's first steps, and DFT finished it. No distortion of lower symmetry was looked for, except any that an order of spins or orbitals brings, so the crystal may be unstable against one.", "The hull is built from a list of measured and predicted phases of these elements, in the same method. Most of those were relaxed by a learned potential and then loosely by DFT, which in a few left the potential's cell as it was.", "In our tests the cohesive energies of 22 transition metals missed by 0.4 eV per atom on average, and a compound carries its elements' errors in proportion.", "A label such as O1 counts that element's sites, in the structure's order.", "The crystal's structure is within 0.1 Å of space group C2/m.", "Our list of phases has no other structure of this formula, so none was compared.", "Without a U, the gap in r²SCAN+rVV10 of a compound with moments on an open d shell can be several times too narrow.", "r²SCAN+rVV10 can choose the wrong magnetic order, or give one to a crystal that really has none."], "caution": "Some of these results are doubtful; see the notes after them.", "values": {"formation_energy_eV_per_atom": -0.958, "energy_above_hull_meV_per_atom": 127, "cohesive_energy_eV_per_atom": 4.26, "band_gap_eV": 0.17, "gap_is_direct": false, "least_direct_gap_eV": 0.38, "density_g_per_cm3": 5.97, "volume_Å3_per_atom": 11.15, "magnetic_order": "ferromagnetic", "kind_of_order_is_decided_in_this_method": false, "net_moment_μB_per_formula_unit": 2.0, "dimensions_of_bonding": 2, "is_polar": false, "nearest_neighbours_Å": {"Cr–O": 1.9, "Pd–O": 2.0}, "neighbours": {"Pd": "6 O (5 at 2.00 and 1 at 2.01 Å) [PdO₆ octahedron, angles 79 to 100°]", "Cr": "6 O (2 at 1.90, 2 at 1.93 and 2 at 1.95 Å) [CrO₆ octahedron, angles 79 to 101°]", "O1": "1 Cr at 1.93 Å and 2 Pd at 2.00 Å", "O2": "3 Pd (2 at 2.00 and 1 at 2.01 Å)", "O3": "2 Cr at 1.90 and 1.95 Å and 1 Pd at 2.00 Å"}, "shortest_distances_of_other_pairs_Å": {"Pd–Cr": 2.96, "Pd–Pd": 2.98, "Cr–Cr": 2.98}, "lowest_mixture_of_other_formulas": [{"formula": "PdO2", "space_group": "Pnnm", "share_of_atoms": 0.667, "formation_energy_eV_per_atom": -0.506, "structure_is_by_analogy": true}, {"formula": "CrO2", "space_group": "P4_2/mnm", "share_of_atoms": 0.333, "formation_energy_eV_per_atom": -2.245, "structure_is_from": "the Materials Project"}], "energy_above_that_mixture_meV_per_atom": 127}, "structure": {"cell": {"a": 2.981, "b": 5.527, "c": 6.3, "alpha": 95.58, "beta": 103.65, "gamma": 90.69}, "sites": [["Pd", "2i", 0.3386, 0.669, 0.6703], ["Cr", "1a", 0, 0, 0], ["O", "2i", 0.1475, 0.0892, 0.3124], ["O", "2i", 0.1744, 0.5736, 0.3447], ["O", "2i", 0.5022, 0.778, 0.9926]], "relaxed_in": "r²SCAN+rVV10", "before_relaxation": {"source": "a calculated one from the Alexandria database", "space_group": "P-1", "cell": {"a": 3.036, "b": 6.1, "c": 6.831, "alpha": 102.46, "beta": 102.84, "gamma": 90.68}, "sites": [["Pd", "2i", 0.3392, 0.6689, 0.6701], ["Cr", "1a", 0, 0, 0], ["O", "2i", 0.1418, 0.1051, 0.3022], ["O", "2i", 0.1796, 0.558, 0.3567], ["O", "2i", 0.4993, 0.791, 0.981]]}}, "notes_on_the_results": {"notes": ["Through its 6 O, Pd shares edges with 4 Pd and 2 Cr. Through its 6 O, Cr shares edges with 4 Pd and 2 Cr.", "The strongest bonds, judged by their lengths, form layers, and the shortest contact between those is O–O at 2.88 Å.", "The formation energy is relative to fcc Pd (ferromagnetic in r²SCAN+rVV10, unlike the real metal; the moments lower that metal by about 10 meV per Pd atom), antiferromagnetic bcc Cr and O₂ molecules.", "The magnetic order is undecided, since the lowest states are too close to rank with confidence.", "The gap depends on the order: in r²SCAN+rVV10 and on the same k-points, another state, with opposed spins and no net moment, has a gap that is 0.10 eV wider.", "The band gap is indirect, from a point near k = (0.2, −0.47, 0.4) to a point near k = (−0.37, 0.14, 0.55). Both edges of the gap belong to the majority spin. The least direct gap within one spin lies at a point near k = (0.32, −0.35, 0). Here k is in the reciprocal axes of the conventional cell."]}, "run_times": {"relaxation_and_ground_state": ["The learned potential PET-OMat, first guess at the structure, which DFT may not use (9 atoms): 17 s on 4 vCPUs (AMD EPYC).", "r²SCAN+rVV10 single point, 2 runs (9 atoms): 10 s (144 k-points, light settings) and 17 s (84 k-points, spin-polarised) on 4 vCPUs (AMD EPYC).", "r²SCAN+rVV10 single point, 28 runs (spin-polarised): from 6 s (9 atoms, 128 k-points, light settings) to 24 s (36 atoms, 32 k-points, light settings) on 16 vCPUs (AMD EPYC), summing to 4.9 min.", "r²SCAN+rVV10 relaxation, 5 runs (spin-polarised): from 15 s (9 atoms, 390 k-points, 2 steps) to 25 s (18 atoms, 195 k-points, 2 steps) on 16 vCPUs (AMD EPYC), summing to 95 s.", "r²SCAN+rVV10 single point with band energies, 3 runs (9 atoms, 390 k-points, spin-polarised): from 13 s (bands at 60 k-points) to 21 s (bands at 626 k-points) on 16 vCPUs (AMD EPYC), summing to 53 s.", "Together these used 2.0 vCPU-hours."]}}